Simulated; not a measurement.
{"reaction": "Hf(NEtMe)4 + H2O → Hf(NEtMe)3(OH) + HNEtMe", "what": "Exchange of NEtMe in tetrakis(ethylmethylamido)hafnium (TEMAH) with H2O, in the gas", "ligands": {"NEtMe": "ethylmethylamido", "OH": "hydroxo"}, "about": "Each species is calculated as one uncharged molecule in vacuum, in its lowest form found, whatever its form in a real solid, liquid or vapour. Molecules are chosen to fill series, and some have never been made.", "series": ["Exchange of NEtMe in M(NEtMe)4 with H2O, in the gas", "Exchange of X in HfX4 with H2O, in the gas", "Exchange of NEtMe in Hf(NEtMe)4 with a co-reactant, in the gas"], "method": {"program": "The DFT code, in Gaussian basis sets, with all electrons and scalar relativity (X2C).", "structures": "Shapes, conformers and spins were searched with the learned potential OrbMol-v2. The lowest few of each spin were then relaxed in PBE0-D3(BJ), which also gave the harmonic vibrations. That used x2c-TZVPPall on C and H, and the energies' basis on other atoms.", "energies": "Single points on those structures, each with a search for lower electronic states, in x2c-TZVPPall (quadruple zeta from K on) with added diffuse functions, and with no counterpoise correction. Open shells are unrestricted, and so is a singlet where that lowers it. Each species has the spin that is lowest in ωB97M-V, which is the main method. ωB97M(2) is a double hybrid.", "thermal_terms": "An ideal gas at 1 bar, of rigid rotors with PBE0-D3(BJ)'s unscaled harmonic vibrations. The entropy of modes under about 100 cm⁻¹ is damped by Grimme's formula. Only one conformer counts, so entropies and free energies of floppy molecules are rough. All the methods share these terms, and the spin–orbit shift.", "charges_and_bond_orders": "Intrinsic charges and spin populations come from the DFT code's own form of intrinsic atomic orbitals, and bond orders are Wiberg–Mayer indices in similar orbitals.", "spin_orbit_coupling": "Its shift is that of self-consistent two-component PBE0, in a triple-zeta basis with spin–orbit core potentials on heavy atoms. A light degenerate radical has its first-order lowering instead, and a free F, Cl or Br atom has its hydride's shift plus that lowering (an atom's from the DFT code's built-in PBE atom)."}, "check_against_measurements": "This reaction counts as unchecked, as the check had too few cases like it. On 30 measured exchange enthalpies (nearly all the mean, per ligand, of replacing all of a centre's halides, methyls or hydrides with HF or water), ωB97M-V is off by a mean of 5 kJ/mol (11%), and passes the marks that were set beforehand.", "check_of_the_search": "Of 139 random reactions that were searched again, with 2.5 times the effort and other random starts, 0 of 263 species and 2 of 32 saddles came out over 4 kJ/mol lower. The largest fall in a barrier was 41 kJ/mol (13%). The reaction enthalpies moved by a mean of 0.1 kJ/mol (0.04%). That leaves out 1 whose repeat hadn't ended.", "products_less_reactants": {"enthalpy_at_298_K_kJ_per_mol": {"ωB97M-V": -66.2, "PBE0-D3(BJ)": -61.1, "r²SCAN-D4": -69.2, "ωB97M(2)": -62.5}, "agreement": "The 4 values agree on its sign. They span 8 kJ/mol, or 12% of ωB97M-V's.", "its_parts_kJ_per_mol": {"ωB97M-V electronic energy": -68.2, "spin–orbit shift": 0.3, "PBE0-D3(BJ) zero-point energy": 6.0, "heating to 298 K": -4.3}, "PBE0-D3(BJ)_entropy_at_298_K_J_per_mol_K": 40, "ωB97M-V_Gibbs_energy_at_1_bar_kJ_per_mol": {"298 K": -78, "500 K": -89, "700 K": -100}, "D3(BJ)_dispersion's_part_of_PBE0's_value_kJ_per_mol": 17.4}, "barrier": {"path": "One step, in the reactant's spin, in which one molecule of the co-reactant binds to the centre, and passes a hydrogen to the leaving ligand's donor atom. No other mechanism was searched, and one may be faster. Any complex of the two reactants isn't calculated here. Where a Lewis acid meets a base such as NH3 or H2O, the barrier from their complex can be higher by 100 kJ/mol or more.", "search": "It's the lowest found in 48 tries with the learned potential OrbMol-v2, refined in PBE0-D3(BJ). Only the potential's own saddle, which lies close by, was followed downhill to both sides.", "check_against_measurements": "This kind of step is unchecked, as the check had no such case. A check on 9 measured activation energies (of β-hydride elimination from alkyls of B, Al and Ga, and of the decay of SiH4, Si2H6 and GeH4) missed its marks, as only 5 gave a saddle in PBE0. With ωB97M-V added for such saddles, 9 of the same cases give one, and ωB97M-V is off by a mean of 10 kJ/mol (6.3%), and most on Si2H6, whose saddle lies under its products. Its changes between like molecules are 83% off, and too few are clear for a verdict.", "notes": ["The saddle lies below the separate reactants, which first bind to each other."], "from_the_separate_reactants_to_the_saddle_without_tunnelling": {"enthalpy_at_298_K_kJ_per_mol": {"ωB97M-V": -20.2, "PBE0-D3(BJ)": -22.2, "r²SCAN-D4": -27.6, "ωB97M(2)": -19.7}, "agreement": "The 4 values agree on its sign. They span 8 kJ/mol, or 39% of ωB97M-V's.", "its_parts_kJ_per_mol": {"ωB97M-V electronic energy": -18.2, "spin–orbit shift": 0.4, "PBE0-D3(BJ) zero-point energy": 3.7, "heating to 298 K": -6.1}, "PBE0-D3(BJ)_entropy_at_298_K_J_per_mol_K": -164, "ωB97M-V_Gibbs_energy_at_1_bar_kJ_per_mol": {"298 K": 29, "500 K": 62, "700 K": 94}, "D3(BJ)_dispersion's_part_of_PBE0's_value_kJ_per_mol": -12.4}, "saddle_in_PBE0-D3(BJ)": {"imaginary_wavenumber_cm⁻¹": 348, "breaking": [{"bond": "O–H", "length_Å": 1.086, "order": 0.53}, {"bond": "Hf–N", "length_Å": 2.216, "order": 0.55}], "forming": [{"bond": "N–H", "length_Å": 1.477, "order": 0.29}, {"bond": "Hf–O", "length_Å": 2.359, "order": 0.29}], "moving_hydrogen's_intrinsic_charge_e": 0.34, "centre's_intrinsic_charge_e": 1.41, "atoms_Å": "Hf 0.000 0.000 0.000; C 1.494 -0.797 -2.793; C 1.449 0.714 -2.688; N 0.829 1.165 -1.471; C 0.849 2.606 -1.378; H 2.049 -1.230 -1.956; H 0.489 -1.232 -2.803; H 1.986 -1.113 -3.714; H 0.926 1.128 -3.567; H 2.479 1.103 -2.754; H 0.372 2.942 -0.456; H 1.877 2.998 -1.385; H 0.320 3.078 -2.220; C -0.826 1.103 3.873; C -0.280 1.716 2.591; N -0.883 1.198 1.380; C -2.247 1.652 1.200; H -0.679 0.021 3.871; H -1.893 1.297 3.994; H -0.315 1.516 4.746; H -0.418 2.808 2.629; H 0.796 1.541 2.541; H -2.922 1.283 1.983; H -2.647 1.311 0.244; H -2.303 2.750 1.213; C -3.008 -3.219 0.551; C -1.864 -2.326 1.007; N -0.875 -2.036 -0.024; C -0.110 -3.207 -0.395; H -2.655 -4.204 0.241; H -3.536 -2.766 -0.291; H -3.725 -3.366 1.361; H -2.282 -1.379 1.365; H -1.375 -2.789 1.879; H 0.710 -2.936 -1.062; H -0.712 -3.962 -0.915; H 0.336 -3.694 0.484; C 2.316 -1.090 3.303; C 1.743 -1.546 1.968; N 1.748 -0.543 0.920; C 3.084 -0.127 0.570; H 2.217 -1.885 4.046; H 1.790 -0.210 3.676; H 3.376 -0.844 3.228; H 0.713 -1.878 2.129; H 2.302 -2.437 1.636; H 3.721 -0.989 0.314; H 3.589 0.409 1.384; H 3.056 0.542 -0.289; O -1.879 -0.288 -1.397; H -1.611 -1.284 -1.060; H -1.786 -0.162 -2.341"}}, "rates": {"method": "Transition-state theory for this one path, with no tunnelling or recrossing, for a free precursor molecule in 100 Pa of the co-reactant. It's capped where the step or its reverse would outrun the collisions of hard spheres 5 Å across. Where the two bind by over about 90 kJ/mol, most of the precursor can be held as their complex, and reacts more slowly than this. It's the forward rate alone, in the high-pressure limit, so a small molecule at a reactor's pressure can be far slower, and a surface far faster. The rates aren't checked against measurements, and an error of 10 kJ/mol changes one 8-fold at 300 °C. The methods share their entropies, whose error can be tenfold too, and isn't in the spread.", "200 °C": {"log10_of_the_rate_per_s": {"ωB97M-V": 3.7, "PBE0-D3(BJ)": 3.9, "r²SCAN-D4": 4.5, "ωB97M(2)": 3.6}, "spread_across_methods_in_powers_of_ten": 0.9, "in_ωB97M-V": {"set_by": "the saddle", "ΔH_kJ_per_mol": -20, "log10_of_the_prefactor_of_exp(−ΔH/RT)_per_s": 1.4}}, "300 °C": {"log10_of_the_rate_per_s": {"ωB97M-V": 3.4, "PBE0-D3(BJ)": 3.5, "r²SCAN-D4": 4.0, "ωB97M(2)": 3.3}, "spread_across_methods_in_powers_of_ten": 0.7, "in_ωB97M-V": {"set_by": "the saddle", "ΔH_kJ_per_mol": -20, "log10_of_the_prefactor_of_exp(−ΔH/RT)_per_s": 1.5}}, "400 °C": {"log10_of_the_rate_per_s": {"ωB97M-V": 3.2, "PBE0-D3(BJ)": 3.3, "r²SCAN-D4": 3.8, "ωB97M(2)": 3.1}, "spread_across_methods_in_powers_of_ten": 0.6, "in_ωB97M-V": {"set_by": "the saddle", "ΔH_kJ_per_mol": -20, "log10_of_the_prefactor_of_exp(−ΔH/RT)_per_s": 1.7}}}, "species": [{"species": "Hf(NEtMe)4", "name": "tetrakis(ethylmethylamido)hafnium (TEMAH)", "formula": "C12H32HfN4", "spin": "singlet", "starts_relaxed": {"by the learned potential": 84, "by DFT, until clearly higher": 2}, "in_PBE0-D3(BJ)": {"bonds_to_the_centre": [{"ligand": "NEtMe", "count": 3, "distances_Å": {"Hf–N": 2.048}, "bond_order": 0.94, "relaxed_force_constant_N_per_m": 288, "ligand's_intrinsic_charge_e": -0.34}, {"ligand": "NEtMe", "count": 1, "distances_Å": {"Hf–N": 2.036}, "bond_order": 0.96, "relaxed_force_constant_N_per_m": 293, "ligand's_intrinsic_charge_e": -0.33}], "angles_degrees": {"N–Hf–N": [107, 108, 109, 110, 114]}, "centre's_charge_e": {"intrinsic": 1.36, "Bader": 2.45}, "dipole_moment_D": 0.15, "highest_filled_level_eV": -5.69, "orbital_gap_eV": 5.45, "zero_point_energy_kJ_per_mol": 1152.6, "entropy_at_298_K_J_per_mol_K": 720, "strongest_harmonic_infrared_bands_[cm⁻¹,km/mol]": [[1069, 111], [1181, 118], [2941, 194], [2952, 159], [2961, 570]], "atoms_Å": "Hf 0.000 0.000 0.000; C 0.936 -0.985 -2.979; C 0.595 0.491 -3.031; N 0.204 1.038 -1.754; C -0.120 2.440 -1.871; H 1.747 -1.184 -2.273; H 0.074 -1.584 -2.675; H 1.261 -1.336 -3.959; H -0.208 0.647 -3.771; H 1.464 1.048 -3.420; H -0.424 2.857 -0.909; H 0.737 3.026 -2.235; H -0.948 2.609 -2.575; C -3.308 1.913 1.786; C -2.203 0.905 2.073; N -0.964 1.160 1.375; C -0.288 2.355 1.823; H -3.524 1.955 0.716; H -3.032 2.917 2.111; H -4.225 1.638 2.311; H -2.020 0.881 3.160; H -2.551 -0.096 1.803; H -0.824 3.278 1.563; H 0.707 2.429 1.370; H -0.144 2.356 2.914; C -2.868 -0.695 -1.367; C -2.246 -1.984 -0.866; N -0.989 -1.787 -0.183; C -0.435 -3.050 0.243; H -2.217 -0.190 -2.085; H -3.065 -0.002 -0.545; H -3.820 -0.896 -1.861; H -2.958 -2.492 -0.195; H -2.108 -2.670 -1.720; H 0.524 -2.912 0.745; H -0.263 -3.726 -0.609; H -1.106 -3.575 0.939; C 2.524 -0.011 3.127; C 1.921 -0.920 2.064; N 1.866 -0.354 0.732; C 3.159 -0.130 0.140; H 2.496 -0.496 4.105; H 1.967 0.924 3.191; H 3.566 0.227 2.907; H 0.900 -1.179 2.379; H 2.476 -1.872 2.046; H 3.752 -1.057 0.100; H 3.757 0.612 0.684; H 3.047 0.239 -0.881"}}, {"species": "H2O", "name": "water", "formula": "H2O", "smiles": "O", "spin": "singlet"}, {"species": "Hf(NEtMe)3(OH)", "name": "tris(ethylmethylamido)(hydroxo)hafnium", "formula": "C9H25HfN3O", "spin": "singlet", "starts_relaxed": {"by the learned potential": 48, "by DFT, until clearly higher": 2}, "in_PBE0-D3(BJ)": {"bonds_to_the_centre": [{"ligand": "NEtMe", "count": 2, "distances_Å": {"Hf–N": 2.027}, "bond_order": 0.98, "relaxed_force_constant_N_per_m": 306, "ligand's_intrinsic_charge_e": -0.31}, {"ligand": "NEtMe", "count": 1, "distances_Å": {"Hf–N": 2.046}, "bond_order": 0.93, "relaxed_force_constant_N_per_m": 291, "ligand's_intrinsic_charge_e": -0.35}, {"ligand": "OH", "count": 1, "distances_Å": {"Hf–O": 1.954}, "bond_order": 0.94, "relaxed_force_constant_N_per_m": 274, "ligand's_intrinsic_charge_e": -0.43}], "angles_degrees": {"N–Hf–N": [105, 109, 111], "N–Hf–O": [109, 111, 113]}, "centre's_charge_e": {"intrinsic": 1.41, "Bader": 2.51}, "dipole_moment_D": 0.79, "highest_filled_level_eV": -5.75, "orbital_gap_eV": 5.48, "zero_point_energy_kJ_per_mol": 897.5, "entropy_at_298_K_J_per_mol_K": 640, "strongest_harmonic_infrared_bands_[cm⁻¹,km/mol]": [[906, 106], [1067, 118], [2946, 179], [2964, 596], [4009, 138]], "atoms_Å": "Hf 0.000 0.000 0.000; C -1.890 0.831 2.932; C -2.723 0.430 1.736; N -1.942 0.081 0.577; C -2.786 -0.290 -0.539; H -2.538 1.080 3.774; H -1.225 0.023 3.241; H -1.271 1.701 2.708; H -3.414 1.250 1.483; H -3.367 -0.421 2.012; H -3.448 0.530 -0.850; H -2.188 -0.571 -1.418; H -3.418 -1.159 -0.305; C 2.529 -1.420 -1.385; C 1.526 -2.500 -1.031; N 0.343 -1.980 -0.387; C -0.543 -3.047 0.009; H 2.857 -0.878 -0.492; H 3.416 -1.854 -1.848; H 2.106 -0.696 -2.086; H 1.253 -3.058 -1.941; H 2.010 -3.237 -0.367; H -0.055 -3.732 0.719; H -1.438 -2.652 0.494; H -0.865 -3.653 -0.851; C 1.561 -1.486 2.712; C 1.812 0.005 2.643; N 1.174 0.656 1.525; C 1.436 2.079 1.539; H 0.492 -1.706 2.771; H 1.953 -1.998 1.832; H 2.039 -1.908 3.598; H 1.463 0.471 3.579; H 2.899 0.188 2.613; H 1.057 2.553 2.457; H 0.960 2.579 0.690; H 2.512 2.297 1.480; O 0.304 1.144 -1.555; H -0.115 1.613 -2.268"}}, {"species": "HNEtMe", "name": "ethylmethylamine", "formula": "C3H9N", "smiles": "CCNC", "spin": "singlet"}], "run_times": ["search over shapes, conformers and spins, with the learned potential OrbMol-v2, 4 runs (3 to 49 atoms): 13 to 1,479 s each on 4 vCPUs (AMD EPYC, Intel Xeon).", "PBE0-D3(BJ) relaxations and vibrations, in the DFT code (49 atoms): 714 s on 32 vCPUs (AMD EPYC).", "single points in four functionals, with PBE0's charges and bond orders, in the DFT code, 2 runs (49 to 52 atoms): 196 to 273 s each on 32 vCPUs (AMD EPYC).", "PBE0-D3(BJ) relaxations and vibrations, in the DFT code, 2 runs (3 to 13 atoms): 7 to 25 s each on 4 vCPUs (AMD EPYC).", "single points in four functionals, with PBE0's charges and bond orders, in the DFT code, 2 runs (3 to 13 atoms): 13 to 39 s each on 4 vCPUs (AMD EPYC).", "PBE0-D3(BJ) relaxations and vibrations, in the DFT code (39 atoms): 600 s on 16 vCPUs (AMD EPYC).", "single points in four functionals, with PBE0's charges and bond orders, in the DFT code (39 atoms): 221 s on 16 vCPUs (AMD EPYC).", "PBE0 single points without and with spin–orbit coupling, in the DFT code, 3 runs (39 to 52 atoms): 16 to 34 s each on 16 vCPUs (AMD EPYC).", "PBE0 single points without and with spin–orbit coupling, in the DFT code, 2 runs (3 to 13 atoms): 3 to 6 s each on 4 vCPUs (AMD EPYC).", "search for the saddle point, with the learned potential OrbMol-v2 (52 atoms): 3,319 s on 4 vCPUs (AMD EPYC).", "PBE0-D3(BJ) saddle search and vibrations, in the DFT code (52 atoms): 388 s on 32 vCPUs (AMD EPYC)."]}